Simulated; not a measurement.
{"formula": "Cs3Sb2Cl9", "space_group": "P-3m1", "property": "relaxed structure and ground state", "method": {"name": "rVV10", "program": "VASP 6.6.1", "in_general": "The crystal is relaxed with density functional theory in VASP, a plane-wave PAW code, using rVV10, a nonlocal van der Waals functional, with spin. DFT starts from a learned potential's guess (PET-MAD or PET-OMat) where that lies near the starting structure, and from the starting structure too where the guess goes far. A few collinear magnetic orders are tried wherever a moment survives, and the relaxation keeps the starting symmetry unless such an order lowers it. All this is at 0 K, for perfectly ordered crystals, without zero-point energy, spin–orbit coupling or a Hubbard U. VASP gives the energies, forces and stresses, and our own optimiser moves the atoms and the cell, with the stress corrected for the finite cutoff."}, "structure": {"cell": {"a": 7.497, "c": 9.287}, "sites": [["Cs", "1a", 0, 0, 0], ["Cs", "2d", "1/3", "2/3", 0.332], ["Sb", "2d", "1/3", "2/3", 0.8062], ["Cl", "3e", 0.5, 0, 0], ["Cl", "6i", 0.1676, 0.8324, 0.6588]], "relaxed_in": "rVV10", "starting_structure": "a measured one from the Crystallography Open Database", "before_relaxation": {"space_group": "P321", "cell": {"a": 7.633, "c": 9.345}, "sites": [["Cs", "1a", 0, 0, 0], ["Cs", "2d", "1/3", "2/3", 0.3241], ["Sb", "2d", "1/3", "2/3", 0.8139], ["Cl", "3e", 0.4706, 0, 0], ["Cl", "6g", 0.1517, 0.7947, 0.6781]]}}, "values": {"volume_Å3_per_atom": 32.29, "density_g_per_cm3": 3.53, "formation_energy_eV_per_atom": -1.638, "band_gap_eV": 2.28, "least_direct_gap_eV": 2.28, "magnetic_order": "none"}, "measured": ["The calculation began from the structure of COD 8104220 (Zeitschrift für Kristallographie 134, 142, 1971)."], "notes_on_the_results": {"notes": ["Relaxed Cs₃Sb₂Cl₉: space group P-3m1, 14 atoms in the primitive cell, 32.29 Å³ per atom, 3.53 g/cm³", "The crystal began in space group P321 with 14 atoms in the primitive cell, and ended within 0.03 Å of this higher symmetry.", "Neighbours: Cs1 has 12 Cl (6 at 3.75 and 6 at 3.84 Å) [CsCl₁₂ cuboctahedron]. Cs2 has 12 Cl (3 at 3.72, 6 at 3.75 and 3 at 3.77 Å) [CsCl₁₂ cuboctahedron]. Sb has 6 Cl (3 at 2.55 and 3 at 2.81 Å). Cl1 has 2 Sb at 2.81 Å (180° apart) and 4 Cs (2 at 3.75 and 2 at 3.77 Å). Cl2 has 1 Sb at 2.55 Å and 4 Cs (1 at 3.72, 2 at 3.75 and 1 at 3.84 Å).", "DFT ends in this structure both from the starting structure and from a learned potential's guess.", "Formation energy: −1.638 eV per atom, from bcc Cs (space group Im-3m), rhombohedral Sb (space group R-3m) and Cl₂ molecules.", "Magnetism: no moments survive from a start with parallel spins.", "Band gap (rVV10): 2.28 eV, direct, at Γ."]}, "run_times": {"this_calculation": ["VASP, rVV10 single point, 2 runs (14 atoms, 18 k-points, spin-polarised, light settings): 99 s to 1.8 min each on 16 vCPUs (AMD EPYC).", "The learned potential PET-OMat, finite-difference Hessian to precondition DFT's relaxation, 3 runs (14 atoms): 11 to 18 s each on 4 vCPUs, summing to 40 s.", "VASP, rVV10 relaxation, 3 runs (14 atoms): from 6.5 min (4×4×4 k-mesh, 3 steps) to 11 min (9 k-points, 9 steps) on 16 vCPUs (AMD EPYC), summing to 27 min.", "VASP, rVV10 single point with band energies (14 atoms, 18 k-points, bands at 38 k-points): 3.4 min on 16 vCPUs (AMD EPYC).", "Together these used 9.2 vCPU-hours."]}}